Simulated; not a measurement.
{"formula": "Gd3Mg3CuIn2", "space_group": "P-62m", "property": "Bader charges", "method": {"name": "r²SCAN, with Bader's analysis of the density", "program": "our DFT code", "known_error": "In our tests on over 100 crystals, our DFT code's and VASP's mean charges of an element differed by 0.01 e in the median, and by about 0.3 e at most, in perchlorates, where our DFT code's match a calculation with all the electrons."}, "notes": ["A Bader charge is not an oxidation state: in a salt it's usually smaller, and in an alloy it also counts how the atoms share the space.", "Our own script averages the atoms' charges, and gives any maximum of the density on a bond between two like atoms of a non-metal or metalloid to those atoms.", "Electrons between the atoms, as in an electride, count as an atom's unless the density has a maximum there.", "The remaining notes are on the crystal's structure and ground state.", "r²SCAN can choose the wrong magnetic order in a metal."], "values": {"mean_charges_e": {"Gd": 1.31, "Mg": 1.26, "Cu": -2.92, "In": -2.39}, "mean_basin_volumes_Å3": {"Gd": 21.8, "Mg": 9.5, "Cu": 41.7, "In": 42.8}}, "structure": {"cell": {"a": 7.509, "c": 4.532}, "sites": [["Gd", "3f", 0.4046, 0, 0], ["Mg", "3g", 0.7669, 0, 0.5], ["Cu", "1a", 0, 0, 0], ["In", "2d", "1/3", "2/3", 0.5]], "relaxed_in": "r²SCAN", "starting_structure": "a calculated one from the Open Quantum Materials Database"}, "ground_state": {"method": "r²SCAN", "program": "our DFT code", "energy_above_hull_meV_per_atom": 4, "magnetic_order": "antiferromagnetic"}, "run_times": {"this_property": ["Our DFT code, r²SCAN single point with Bader charges (18 atoms, 288 k-points, spin-polarised): 5.9 min on 16 vCPUs (Intel Xeon)."]}}